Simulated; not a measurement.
{"material": "amorphous SiO₂/largely crystalline HfO₂ with an oxide layer of 75% Tl and 25% Al", "family": "dipole layers between amorphous silica and largely crystalline hafnia", "design": {"dopant": "Al", "codopant": "Tl", "share": 75}, "added_cations_1e14_per_cm2": {"Al": 1.81, "Tl": 5.44}, "method": "Learned potentials made this structure. NEP89 quenched the two films, and PET-MAD relaxed them, and then, with every mass set to 25 u, melted the middle of the stack at 5000 K, held it at 3200 K for 4.5 ps, cooled it to 1400 K in 9 ps and then to 100 K, and relaxed it. r²SCAN at 500 eV (PAW, Γ point, dipole correction) then relaxed it for up to 12 steps, towards 0.12 eV/Å. Atoms tagged 0 stayed where the potentials put them, and those tagged 2 moved as one body. The undoped stacks' and crystalline oxides' values were calculated beforehand in the DFT code, with the same PAW files. A threshold shift is the vacuum step of a blank, which is the same stack with a layer of HfO₂, less this stack's.", "check_against_measurements": "This method missed its check: for six elements, differences between mean shifts were 0.32 V off, where 0.25 was allowed and predicting no change gives 0.44. That supports a large change's direction, and not its size. The other quantities are unchecked. Measured with Al alone, in other stacks: +40 mV for each 10¹⁴/cm² (Suarez-Segovia et al., IEEE Electron Device Letters), and +0.12 V for 0.56 nm of its oxide (Zheng et al., IEEE Transactions on Electron Devices, 2022). No measured shift was compared for Tl.", "limits": "There is no silicon channel, gate metal or fixed charge, and the layer was put at the interface by hand. The potentials have no explicit long-range electrostatics. PET-MAD's energies favour large dipoles more than r²SCAN's do, so it probably exaggerates differences between layers. The slab's free faces can set its gap. The melt's height is fixed by an assumed volume for each oxide, which the added thickness mostly repeats.", "note": "This is one small glass. Its step scatters from glass to glass by 0.6 to 1.2 V, depending on the layer, so only the mean of many is a prediction. A state's shares are as the DFT code divides it among the atoms, and another division would give other shares.", "zero_of_the_shifts": "The blank only adds HfO₂ to HfO₂, which should shift nothing, yet its vacuum step lies 0.26 ± 0.05 V from that of the stack with no layer, for an unknown cause. So the zero of these shifts is unsure by about that much, and those from the blank were mostly more negative than the measured ones.", "threshold_shift_of_all_cells_V": {"mean": -1.077, "standard_error": 0.091, "cells": 123, "mean_from_the_stack_with_no_layer": -0.815}, "r2SCAN": {"vacuum_step_hafnia_less_silica_eV": -1.155, "slab_gap_eV": 3.115, "highest_filled_state_shares": {"O": 0.84, "Si": 0.0, "Hf": 0.04, "Tl": 0.12, "Al": 0.0}, "lowest_empty_state_shares": {"O": 0.33, "Si": 0.0, "Hf": 0.05, "Tl": 0.61, "Al": 0.0}, "threshold_shift_V": -0.14, "largest_force_left_eV_per_angstrom": 0.412, "dopants": {"Al": {"effective_coordination_number": 3.94, "oxygen_bond_angstrom": 1.771, "share_of_its_oxygens_on_Si": 0.62, "share_of_its_oxygens_on_Hf": 0.38}, "Tl": {"effective_coordination_number": 3.86, "oxygen_bond_angstrom": 2.716, "share_of_its_oxygens_on_Si": 0.36, "share_of_its_oxygens_on_Hf": 0.82}}, "Si_O_Si_bridges": 43, "oxygens_on_one_Si": 10, "O_O_bonds": 0}, "structure_from_the_learned_potentials": {"cell_angstrom": [10.5, 10.5, 29.0], "elements": "O O Si O O O O Si O O O Si O O O Si O Si Si O O O O O O O Si O Si Si O O O Si O O Si O Si O Si O O O O Si O O Si O Si O O O O Si O O Si O O Si Si O O Si Si O Si Si O O O O Hf O O O O O O O O O Hf Hf O Hf Hf O O Hf O Hf O O O Hf O Hf Hf O O O O O O Hf Hf O O O Hf Hf O O Hf O Hf O O Hf O O O Hf O O O O Hf Hf O Hf O O O Hf O O O O Hf Hf Tl O Tl Tl Tl O Tl O O Tl Al O O Al", "tags": "10001001100001100100101100100110101011111001100111110011100001001111001122121112221222121112211211212121222122111212121122221221111222112111212111111111111111", "positions_angstrom": [[6.48, 8.971, 9.916], [10.329, 9.98, 5.454], [3.38, 1.358, 6.157], [6.757, 5.049, 8.351], [0.78, 9.393, 9.909], [6.169, 8.656, 5.654], [4.841, 9.188, 7.836], [3.694, 9.283, 11.817], [6.961, 3.713, 13.677], [3.032, 5.545, 5.229], [8.821, 7.913, 5.53], [7.364, 7.682, 6.197], [7.902, 3.769, 6.382], [8.765, 7.406, 9.972], [3.457, 1.898, 10.433], [0.332, 0.782, 6.272], [10.494, 8.426, 7.562], [4.35, 2.028, 9.088], [10.331, 9.633, 8.651], [9.469, 2.91, 8.378], [8.83, 4.778, 10.137], [4.723, 3.605, 8.978], [5.051, 6.052, 10.143], [5.531, 0.892, 9.233], [10.488, 4.592, 6.674], [1.016, 7.548, 5.263], [10.002, 3.782, 9.67], [3.54, 8.05, 5.891], [9.413, 3.357, 6.817], [5.837, 3.928, 12.515], [10.452, 2.543, 13.621], [0.295, 0.471, 7.876], [0.062, 3.001, 10.976], [10.304, 8.426, 5.932], [4.64, 8.082, 12.314], [1.853, 0.997, 5.836], [0.804, 9.687, 11.488], [7.285, 6.465, 11.802], [3.626, 1.828, 12.04], [8.837, 3.481, 15.552], [0.767, 2.277, 12.243], [9.912, 2.078, 5.95], [6.963, 6.157, 5.893], [6.375, 3.935, 10.952], [0.818, 4.655, 9.161], [3.625, 4.202, 5.995], [1.872, 6.428, 7.394], [2.118, 8.865, 12.015], [7.851, 8.478, 9.204], [3.944, 9.513, 10.232], [5.756, 4.697, 9.61], [0.925, 0.744, 11.826], [3.558, 1.579, 7.764], [3.666, 2.724, 5.305], [4.887, 2.611, 12.645], [5.215, 9.783, 9.28], [9.087, 1.632, 18.462], [4.324, 0.111, 5.69], [2.386, 6.914, 5.91], [5.187, 4.408, 6.362], [7.48, 7.823, 7.796], [8.636, 6.146, 10.99], [4.714, 9.126, 6.235], [2.556, 3.998, 7.218], [9.954, 9.241, 12.202], [10.402, 3.371, 15.03], [7.28, 3.983, 15.268], [3.812, 0.27, 12.522], [6.7, 4.818, 6.739], [1.29, 4.928, 7.63], [9.873, 6.162, 12.035], [8.776, 9.798, 9.052], [6.29, 5.695, 23.707], [1.04, 8.449, 21.946], [0.963, 5.698, 19.653], [1.032, 5.721, 21.755], [0.593, 4.815, 14.925], [0.657, 4.985, 17.761], [6.353, 3.058, 16.24], [4.544, 8.451, 21.935], [4.542, 0.476, 21.75], [6.29, 0.445, 23.702], [6.242, 4.49, 20.119], [2.787, 5.696, 23.701], [9.792, 9.569, 22.244], [8.038, 1.732, 23.339], [6.624, 6.911, 19.193], [8.039, 6.981, 23.337], [2.647, 8.743, 18.184], [2.802, 4.907, 20.022], [2.388, 7.277, 16.755], [4.54, 1.734, 23.333], [4.538, 3.199, 21.944], [4.718, 0.586, 19.495], [4.232, 2.226, 18.499], [9.79, 8.134, 23.771], [7.263, 5.55, 15.582], [7.886, 0.412, 19.523], [6.288, 8.136, 23.759], [4.652, 5.802, 19.572], [4.54, 6.986, 23.328], [8.118, 9.179, 18.268], [6.288, 2.886, 23.768], [6.42, 0.452, 17.963], [1.036, 3.196, 21.944], [9.787, 5.692, 23.707], [8.046, 8.446, 21.946], [9.754, 3.393, 17.969], [9.785, 4.316, 22.237], [9.786, 2.884, 23.764], [0.834, 9.592, 17.647], [6.438, 1.868, 19.93], [7.993, 5.61, 19.666], [2.786, 4.317, 22.237], [9.576, 6.811, 19.709], [2.793, 8.135, 23.758], [9.724, 7.676, 13.318], [9.793, 0.443, 23.716], [0.731, 6.458, 16.136], [2.934, 9.987, 19.965], [2.787, 2.885, 23.764], [2.793, 9.568, 22.233], [8.045, 0.47, 21.759], [4.541, 5.721, 21.751], [9.88, 4.252, 19.981], [1.038, 1.732, 23.336], [2.794, 0.444, 23.701], [4.878, 4.763, 17.929], [9.453, 7.198, 16.851], [1.372, 7.576, 19.276], [6.053, 3.143, 18.325], [6.29, 4.317, 22.238], [8.036, 3.192, 21.944], [1.037, 6.983, 23.335], [9.712, 9.858, 20.137], [7.975, 4.27, 18.117], [8.037, 5.72, 21.755], [9.953, 8.515, 18.687], [6.377, 7.962, 16.439], [6.196, 9.661, 20.131], [1.035, 0.474, 21.755], [4.291, 9.85, 17.752], [6.296, 9.568, 22.233], [6.043, 8.684, 18.213], [4.593, 6.414, 15.428], [4.25, 7.576, 18.834], [1.236, 1.347, 19.545], [5.773, 0.451, 15.573], [3.126, 3.397, 16.578], [5.005, 5.298, 12.764], [2.298, 5.776, 11.437], [0.418, 2.563, 16.353], [0.711, 7.568, 14.504], [9.73, 0.146, 15.981], [7.853, 7.17, 15.918], [2.317, 2.684, 12.57], [8.224, 7.971, 14.438], [5.54, 6.668, 11.745]]}, "structure_after_r2SCAN": {"cell_angstrom": [10.5, 10.5, 29.0], "elements": "O O Si O O O O Si O O O Si O O O Si O Si Si O O O O O O O Si O Si Si O O O Si O O Si O Si O Si O O O O Si O O Si O Si O O O O Si O O Si O O Si Si O O Si Si O Si Si O O O O Hf O O O O O O O O O Hf Hf O Hf Hf O O Hf O Hf O O O Hf O Hf Hf O O O O O O Hf Hf O O O Hf Hf O O Hf O Hf O O Hf O O O Hf O O O O Hf Hf O Hf O O O Hf O O O O Hf Hf Tl O Tl Tl Tl O Tl O O Tl Al O O Al", "tags": "10001001100001100100101100100110101011111001100111110011100001001111001122121112221222121112211211212121222122111212121122221221111222112111212111111111111111", "positions_angstrom": [[6.467, 8.99, 9.918], [10.329, 9.98, 5.454], [3.38, 1.358, 6.157], [6.757, 5.049, 8.351], [0.717, 9.308, 9.938], [6.169, 8.656, 5.654], [4.841, 9.188, 7.836], [3.653, 9.239, 11.816], [6.996, 3.51, 13.584], [3.032, 5.545, 5.229], [8.821, 7.913, 5.53], [7.364, 7.682, 6.197], [7.902, 3.769, 6.382], [8.714, 7.389, 9.942], [3.374, 1.902, 10.414], [0.332, 0.782, 6.272], [10.494, 8.426, 7.562], [4.317, 2.036, 9.102], [10.331, 9.633, 8.651], [9.469, 2.91, 8.378], [8.811, 4.751, 10.114], [4.723, 3.605, 8.978], [5.205, 6.073, 10.188], [5.48, 0.885, 9.282], [10.488, 4.592, 6.674], [1.016, 7.548, 5.263], [10.016, 3.771, 9.664], [3.54, 8.05, 5.891], [9.413, 3.357, 6.817], [5.847, 3.854, 12.482], [10.306, 2.372, 13.593], [0.295, 0.471, 7.876], [0.017, 2.964, 10.977], [10.304, 8.426, 5.932], [4.642, 8.078, 12.325], [1.853, 0.997, 5.836], [0.726, 9.575, 11.527], [7.414, 6.572, 11.935], [3.548, 1.8, 12.02], [8.703, 3.303, 15.594], [0.673, 2.172, 12.227], [9.912, 2.078, 5.95], [6.963, 6.157, 5.893], [6.4, 3.886, 10.932], [0.811, 4.646, 9.155], [3.625, 4.202, 5.995], [1.872, 6.428, 7.394], [2.077, 8.818, 12.062], [7.827, 8.498, 9.193], [3.9, 9.463, 10.228], [5.774, 4.684, 9.616], [0.823, 0.652, 11.785], [3.558, 1.579, 7.764], [3.666, 2.724, 5.305], [4.796, 2.62, 12.597], [5.176, 9.772, 9.296], [8.786, 1.369, 18.442], [4.324, 0.111, 5.69], [2.386, 6.914, 5.91], [5.187, 4.408, 6.362], [7.48, 7.823, 7.796], [8.664, 6.12, 10.938], [4.714, 9.126, 6.235], [2.556, 3.998, 7.218], [9.873, 9.152, 12.263], [10.268, 3.15, 15.024], [7.145, 3.802, 15.194], [3.76, 0.245, 12.493], [6.7, 4.818, 6.739], [1.29, 4.928, 7.63], [9.89, 6.175, 11.979], [8.769, 9.802, 9.04], [5.868, 5.377, 23.638], [0.617, 8.131, 21.878], [0.528, 5.424, 19.59], [0.609, 5.404, 21.686], [0.507, 4.573, 14.903], [0.202, 4.788, 17.681], [6.128, 2.912, 16.074], [4.121, 8.133, 21.866], [4.12, 0.158, 21.681], [5.868, 0.127, 23.634], [5.838, 4.127, 20.042], [2.365, 5.379, 23.632], [9.37, 9.251, 22.175], [7.616, 1.414, 23.271], [6.165, 6.53, 19.24], [7.616, 6.663, 23.268], [2.279, 8.473, 18.137], [2.348, 4.584, 19.954], [1.993, 7.167, 16.551], [4.117, 1.416, 23.264], [4.116, 2.882, 21.875], [4.309, 0.315, 19.487], [3.811, 1.926, 18.48], [9.367, 7.816, 23.703], [7.17, 5.388, 15.417], [7.486, 0.188, 19.442], [5.865, 7.818, 23.69], [4.211, 5.356, 19.47], [4.117, 6.668, 23.259], [7.633, 8.972, 18.16], [5.865, 2.568, 23.699], [6.128, 0.674, 17.815], [0.613, 2.879, 21.875], [9.364, 5.374, 23.638], [7.623, 8.128, 21.878], [9.402, 3.116, 17.869], [9.362, 3.998, 22.168], [9.364, 2.566, 23.696], [0.463, 9.378, 17.656], [6.013, 1.564, 19.992], [7.596, 5.244, 19.619], [2.364, 3.999, 22.168], [9.122, 6.543, 19.62], [2.371, 7.818, 23.689], [9.144, 7.645, 13.212], [9.371, 0.126, 23.647], [0.359, 6.246, 16.094], [2.528, 9.665, 19.911], [2.365, 2.567, 23.695], [2.37, 9.25, 22.164], [7.623, 0.152, 21.69], [4.118, 5.403, 21.682], [9.469, 3.975, 19.911], [0.616, 1.414, 23.267], [2.372, 0.126, 23.632], [4.478, 4.377, 17.805], [9.09, 7.051, 16.802], [0.935, 7.284, 19.118], [5.729, 2.721, 18.218], [5.867, 3.999, 22.169], [7.614, 2.875, 21.875], [0.614, 6.665, 23.267], [9.263, 9.571, 20.069], [7.599, 3.951, 18.052], [7.615, 5.402, 21.686], [9.512, 8.26, 18.607], [5.957, 7.562, 16.46], [5.808, 9.395, 20.002], [0.613, 0.156, 21.686], [4.049, 9.52, 17.804], [5.874, 9.251, 22.164], [5.615, 8.201, 18.27], [4.28, 5.879, 15.573], [3.778, 7.149, 18.738], [0.873, 1.093, 19.481], [5.838, 0.055, 15.489], [2.966, 2.698, 16.296], [5.145, 5.27, 12.812], [1.86, 5.833, 12.563], [0.247, 2.304, 16.332], [0.085, 7.257, 14.418], [9.603, -0.126, 15.854], [7.515, 7.04, 15.868], [2.213, 2.568, 12.606], [7.798, 8.077, 14.515], [5.575, 6.66, 11.809]]}, "run_times": ["melt and quench of 2 cells with the learned potential PET-MAD, 64 runs (158 atoms): 2,006 to 5,754 s each on 4 vCPUs (AMD EPYC, Intel Xeon).", "r²SCAN relaxation, 123 runs (158 atoms): 98 to 1,261 s each on 16 vCPUs (AMD EPYC, Intel Xeon).", "HSE06 single point, 4 runs (158 atoms): 378 to 661 s each on 16 vCPUs (AMD EPYC, Intel Xeon)."]}